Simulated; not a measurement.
{"formula": "YRhSn", "space_group": "Pnma", "property": "optical response and colour of a metal", "method": {"name": "r²SCAN", "program": "dft", "known_error": "In our tests on 21 metals, its reflectance near 633 nm missed the measured one by 4 percentage points in the median, but by 19 to 28 in copper, TiN and AuAl₂, and in an earlier test by 38 in VN."}, "notes": ["The spectrum is that of independent particles, without local fields or spin–orbit coupling. The free electrons' damping isn't calculated, but taken as 0.1 eV. The transitions between bands are smeared by 0.1 eV, and their lifetimes, which would smooth peaks and dips, are left out.", "A reflectance is a flat surface's at normal incidence, and the colour is that of its mirror reflection in daylight. They and ε are means over polarisations. The film is free-standing and has that mean ε, and the sunlight is AM1.5G. The sphere is far smaller than the wavelength, and a value for a range is a mean over photon energy. The dip is the lowest clear local minimum from 390 to 750 nm, and its place is only rough.", "The lowest plasmon is taken as the first energy at which ε₁ rises through zero with an ε₂ under 2, or under 5 if that zero is sharp. The strongest peak of energy loss can lie far higher. Over 8 eV ε₁ often grazes zero, so the plasmon can be many eV wide, and another zero could have counted. Its energy hasn't been tested against measurement."], "structure": {"cell": {"a": 7.011, "b": 4.577, "c": 7.914}, "sites": [["Y", "4c", 0.0227, 0.25, 0.1896], ["Rh", "4c", 0.2723, 0.25, 0.9001], ["Sn", "4c", 0.1668, 0.25, 0.5747]], "relaxed_in": "r²SCAN", "starting_structure": "a calculated one from the Alexandria database"}, "values": {"unscreened_plasma_energy_of_free_electrons_eV": 3.84, "least_unscreened_plasma_energy_over_polarisations_eV": 2.85, "polarisation_of_plasmon_and_onset": "along a", "lowest_plasmon_eV": 14.02, "interband_onset_eV": null, "reflectance_percent": {"450 nm": 48, "550 nm": 47, "633 nm": 41, "650 nm": 40}, "permittivity_at_633_nm": {"ε1": 5.7, "ε2": 13}, "dip_in_reflectance": {"wavelength_nm": 670, "reflectance_percent": 39}, "interband_ε2": {"0.5 eV": 53, "0.75 eV": 49, "1 eV": 31, "1.25 eV": 18, "1.5 eV": 13, "2 eV": 13, "3 eV": 12, "5 eV": 8.3}, "colour_CIELAB": {"L*": 74, "a*": -4, "b*": -2, "C*": 4}, "sunlight_absorbed_by_an_opaque_piece_percent": 45, "daylight_through_a_10_nm_film_percent": 28, "width_of_hyperbolic_range_eV": 0.0, "absorption_of_a_small_sphere_in_water_um2_per_um3": {"400 to 700 nm": 17, "700 to 1350 nm": 8.5}, "mean_interband_ε2_from_800_to_2500_nm": 32}, "ground_state": {"method": "r²SCAN", "program": "dft", "energy_above_hull_meV_per_atom": 0, "magnetic_order": "none"}, "notes_on_the_results": {"notes": ["The free electrons' plasma energy is 3.84 eV (4.3 along a, 4.2 along b and 2.9 along c). The plasmon is given for light polarised along a, where the crystal conducts best. That polarisation's ε₁ first rises through zero at 1.83 eV, but with an ε₂ of 13 that is too damped to count as a plasmon. The lowest zero that is sharp, or has little loss, is the plasmon at 14.02 eV.", "Up to 8 eV, the mean ε₂ of the transitions between bands has a local peak of 17 at 2.3 eV. For light polarised along a, the ε₂ of the transitions between bands is already over 1 at 0.3 eV, the lowest energy that is looked at, so no onset is given. A clear window, in which it stays under 1 just above the plasmon, is looked for only where the plasmon lies under 5 eV.", "At 633 nm, depending on the polarisation, it reflects 45% along a, 36% along b and 43% along c, a contrast of 8 points by the unrounded values.", "Between 0.5 and 5 eV, a small sphere of it in water absorbs with its most prominent peak at 1.68 eV, where its cross-section for each volume is 16 μm² per μm³ and ε is −2.1 + 7.1i for the polarisation that absorbs most. By 5 eV that cross-section has risen further, to 58. The sphere's plasmon needs ε₁ near −3.5 and a small ε₂.", "From 2.36 eV to 3.65 eV, ε₁ is negative for one polarisation and positive for another, and that is the widest of several such stretches. But to count as hyperbolic it has to be larger in size than ε₂ in both, and no such range is 0.05 eV wide. Within that stretch it comes nearest at 2.84 eV, where ε is −1.6 + 11i along a, 2.7 + 11i along b and −4.9 + 20i along c."]}, "run_times": {"this_property": ["r²SCAN single point with independent-particle optics (12 atoms, 224 k-points, 112-point k-mesh for the optics, 200 bands, k·p interpolation between the k-points): 1.7 min on 4 vCPUs (AMD EPYC)."]}}